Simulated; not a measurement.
{"formula": "MgO", "space_group": "Fm-3m", "property": "the gap and the moments in a hybrid functional", "method": {"name": "a hybrid functional, starting from the crystal as relaxed in r²SCAN", "program": "dft", "settings": {"hybrid": "PBE0"}, "run_in": "PBE0", "as_run": ["The DFT code calculated the crystal as relaxed in r²SCAN, with no atom moved, in PBE0, which has 25% exact exchange at every range, with the rest of exchange and correlation from PBE."], "in_general": "Bands and any moments are made self-consistent in the hybrid from the ground state's magnetic order, with atoms held and without spin–orbit coupling. The less a crystal screens, the more exact exchange it needs. In our tests against 125 nonmagnetic solids' measured gaps, HSE06 was mostly nearer where PBE0 gave under 5 eV, which averaged 0.5 too wide. PBE0 was nearer above. Beyond 6.5 eV both fell short. The DFT code gives the levels and the moments, and our own scripts find the band edges among them."}, "notes": ["The DFT code calculated the crystal as relaxed in r²SCAN, with no atom moved, in PBE0, which has 25% exact exchange at every range, with the rest of exchange and correlation from PBE."], "structure": {"cell": {"a": 4.204}, "sites": [["Mg", "4a", 0, 0, 0], ["O", "4b", 0.5, 0.5, 0.5]], "relaxed_in": "r²SCAN", "starting_structure": "a measured one from the Crystallography Open Database"}, "values": {"band_gap_by_PBE0_in_eV": 7.28}, "notes_on_the_results": {"notes": ["Band gap (PBE0): 7.28 eV, direct, at Γ. r²SCAN's own gap is 5.68 eV, and direct."]}, "run_times": {"this_calculation": ["PBE0 single point (2 atoms, 7×7×7 k-mesh): 2 s on 16 vCPUs (Intel Xeon)."]}}